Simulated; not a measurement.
{"conductor": "TaN (WC type)", "space_group": "P-6m2 (187)", "shape": "a free-standing (0001) film with both faces ending in Ta", "atoms_in_the_bare_cut's_repeat": "Ta11N10", "nominal_thickness_nm_at_r²SCAN's_lattice": 3.03, "series": ["The (0001) films of TaN (WC type) with both faces ending in Ta", "Conductors' bare films of about 3 nm in thickness"], "about": "The ballistic conductance counts the channels that are open along the current, with the atoms at rest. It's the most that this perfect periodic structure could pass, with ideal contacts, and isn't a resistivity: a real line conducts far less once it's longer than a mean free path, and roughness can scatter its surface's states most.", "method": "Plane-wave PAW DFT in VASP, in r²SCAN, PBEsol, RPBE and PBEsol+SOC, at 450 eV, with the datasets N and Ta_pv, about 15 Å of vacuum and no dipole correction. The structure is r²SCAN's, and in PBEsol and RPBE it's scaled evenly to that method's own bulk volume, without being relaxed again. PBEsol+SOC adds spin–orbit coupling to PBEsol's converged potential, without further self-consistency. The self-consistent run, which gives the work function, has a Gaussian smearing of 0.06 eV, and k-points that span 60 Å or more. In its fixed potential we took the bands and their slopes at 154 k-points in r²SCAN. Our own script then continued each level linearly across its cell of that mesh, found the chemical potential at 300 K, and averaged the number of open channels over the electrons' energies. The bulk's values are calculated likewise, along the same direction. The nominal thickness is that of a layer that holds the conductor's atoms at the bulk's mean volume for an atom. The excess energy is at 0 K, over as much of the bulk crystal as its atoms make, with the rest as Ta metal. That is a lower bound, as the conductor may form a richer compound before it can stand beside that element. 1 fΩ m² is 10⁻¹⁵ Ω m², and one quantum is 77.5 µS.", "structure_found_by": "It's a flat cut through the crystal. It keeps r²SCAN's bulk lattice along its plane, in the shortest repeat. PBEsol relaxed all its atoms, both as cut and from a shaken start with no symmetry. The shaken one ended no lower, to within 7 meV, so r²SCAN then relaxed the other. Longer repeats and other packings weren't searched, so it needn't be the lowest form, and a real film might reconstruct or break up. r²SCAN's relaxation has 0.1 eV of smearing, and k-points that span 40 Å or more. With those it also tried a start with parallel moments and one with mixed signs. The cell is 0.016 eV lower with moments, so it was relaxed again with them. r²SCAN's final run at that structure had a largest moment of 0.08 μB and a conductance along [11-20] of 0.237 per fΩ m². It started from the relaxation's moments on the atoms, which needn't restart the relaxation's state. Another start ended 4 meV lower, with a largest moment of 0.21 μB and a conductance along [11-20] of 0.185 per fΩ m². We then relaxed it once more, from that other start, with the final run's settings, and with each stage taking the last one's density. It then lay 4 meV below the first of those two states. The results are all at this last structure, where the other methods start from its moments, and take a start from larger ones only if it ends over 3 meV lower. Another magnetic order may be lower still.", "tests": "Our sums gave free electrons' exact conductance within 1% in one, two and three dimensions, but they can miscount at a node or a small gap, usually upwards, unless the mesh there is very fine. Several metals' bulk conductances are within about 1% of those that a second code, our DFT code, gave by another method, and CoSi's and CuAl2's within 3%. A finer mesh moved most tested bulks' by at most about 1%. In seven films, of Cu, Ru, Mo, NiAl, MoP, CoSi and NbAs, a cutoff of 600 eV, 5 Å more vacuum, denser k-points or a finer mesh for the bands moved r²SCAN's conductance by at most 1.1%, its excess energy by 0.4% and its work function by 0.03 eV (0.7%). ", "lab_check": "The conductance hasn't been checked against measurements. The work functions missed our check, on 24 clean faces of ten elements, in films of 1.5 nm or more, against Derry, Kern and Worth's recommended values (as arXiv:1902.07811 quotes them). On average r²SCAN's were 0.28 eV (5.9%) off, PBEsol's 0.20 eV (4.2%) and RPBE's 0.41 eV (8.7%), mostly too low, where our mark was 5%. Their changes between faces were 38 to 43% off, against a mark of 35%, though about 89% had the right sign.", "doubts": ["Some of these results are doubtful; see the notes after them."], "results": {"r²SCAN": {"ballistic_conductance_along": {"[11-20]": {"in_quanta_of_2e2_over_h_per_nm_of_width": 7.21, "per_area_of_the_cross_section_per_fOhm_m2": 0.184, "the_bulk's_per_fOhm_m2": 0.0358, "over_the_bulk's": 5.15, "quanta_with_the_chemical_potential_shifted_by_eV": {"-0.2": 10.9, "-0.1": 8.97, "+0.1": 6.38, "+0.2": 5.99}, "percent_in_the_up_spin": 20, "conductivity_over_the_bulk's_if_all_states_had_one_lifetime": 5.22}, "[1-100]": {"in_quanta_of_2e2_over_h_per_nm_of_width": 7.03, "per_area_of_the_cross_section_per_fOhm_m2": 0.18, "the_bulk's_per_fOhm_m2": 0.0358, "over_the_bulk's": 5.02, "quanta_with_the_chemical_potential_shifted_by_eV": {"-0.2": 10.9, "-0.1": 8.89, "+0.1": 6.3, "+0.2": 5.96}, "percent_in_the_up_spin": 21, "conductivity_over_the_bulk's_if_all_states_had_one_lifetime": 5.22}}, "density_of_states_at_the_chemical_potential_per_eV_and_atom_of_the_conductor": 0.13, "the_bulk's_density_of_states": 0.0277, "work_function_eV": 5.13, "excess_energy_eV_per_atom": 0.148, "excess_energy_per_nominal_surface_J_m2": 3.34, "moments_in_the_atoms'_spheres_muB": {"least": 0.0, "most": 0.21, "sum": 0.44}}, "PBEsol": {"lengths_scaled_by": 0.9952, "ballistic_conductance_along": {"[11-20]": {"in_quanta_of_2e2_over_h_per_nm_of_width": 9.59, "per_area_of_the_cross_section_per_fOhm_m2": 0.246, "the_bulk's_per_fOhm_m2": 0.0464, "over_the_bulk's": 5.31, "quanta_with_the_chemical_potential_shifted_by_eV": {"-0.2": 11.8, "-0.1": 11.1, "+0.1": 8.13, "+0.2": 7.08}, "conductivity_over_the_bulk's_if_all_states_had_one_lifetime": 4.89}, "[1-100]": {"in_quanta_of_2e2_over_h_per_nm_of_width": 9.55, "per_area_of_the_cross_section_per_fOhm_m2": 0.245, "the_bulk's_per_fOhm_m2": 0.0464, "over_the_bulk's": 5.29, "quanta_with_the_chemical_potential_shifted_by_eV": {"-0.2": 11.7, "-0.1": 10.9, "+0.1": 8.14, "+0.2": 7.1}, "conductivity_over_the_bulk's_if_all_states_had_one_lifetime": 4.89}}, "density_of_states_at_the_chemical_potential_per_eV_and_atom_of_the_conductor": 0.158, "the_bulk's_density_of_states": 0.0345, "work_function_eV": 5.17, "excess_energy_eV_per_atom": 0.15, "excess_energy_per_nominal_surface_J_m2": 3.41, "moments_in_the_atoms'_spheres_muB": "none"}, "RPBE": {"lengths_scaled_by": 1.0087, "ballistic_conductance_along": {"[11-20]": {"in_quanta_of_2e2_over_h_per_nm_of_width": 9.52, "per_area_of_the_cross_section_per_fOhm_m2": 0.241, "the_bulk's_per_fOhm_m2": 0.0413, "over_the_bulk's": 5.84, "quanta_with_the_chemical_potential_shifted_by_eV": {"-0.2": 12.6, "-0.1": 11.4, "+0.1": 7.89, "+0.2": 6.69}, "conductivity_over_the_bulk's_if_all_states_had_one_lifetime": 5.14}, "[1-100]": {"in_quanta_of_2e2_over_h_per_nm_of_width": 9.48, "per_area_of_the_cross_section_per_fOhm_m2": 0.24, "the_bulk's_per_fOhm_m2": 0.0413, "over_the_bulk's": 5.82, "quanta_with_the_chemical_potential_shifted_by_eV": {"-0.2": 12.6, "-0.1": 11.3, "+0.1": 7.94, "+0.2": 6.74}, "conductivity_over_the_bulk's_if_all_states_had_one_lifetime": 5.14}}, "density_of_states_at_the_chemical_potential_per_eV_and_atom_of_the_conductor": 0.18, "the_bulk's_density_of_states": 0.034, "work_function_eV": 4.95, "excess_energy_eV_per_atom": 0.134, "excess_energy_per_nominal_surface_J_m2": 2.96, "moments_in_the_atoms'_spheres_muB": "none"}, "PBEsol+SOC": {"lengths_scaled_by": 0.9952, "ballistic_conductance_along": {"[11-20]": {"in_quanta_of_2e2_over_h_per_nm_of_width": 8.68, "per_area_of_the_cross_section_per_fOhm_m2": 0.223, "the_bulk's_per_fOhm_m2": 0.019, "over_the_bulk's": 11.7, "quanta_with_the_chemical_potential_shifted_by_eV": {"-0.2": 10.9, "-0.1": 9.92, "+0.1": 7.19, "+0.2": 6.02}, "conductivity_over_the_bulk's_if_all_states_had_one_lifetime": 11.3}, "[1-100]": {"in_quanta_of_2e2_over_h_per_nm_of_width": 8.58, "per_area_of_the_cross_section_per_fOhm_m2": 0.22, "the_bulk's_per_fOhm_m2": 0.019, "over_the_bulk's": 11.6, "quanta_with_the_chemical_potential_shifted_by_eV": {"-0.2": 10.9, "-0.1": 9.82, "+0.1": 7.16, "+0.2": 6.02}, "conductivity_over_the_bulk's_if_all_states_had_one_lifetime": 11.3}}, "density_of_states_at_the_chemical_potential_per_eV_and_atom_of_the_conductor": 0.151, "the_bulk's_density_of_states": 0.0251}}, "agreement_on_the_conductance_per_area": {"[11-20]": {"range_across_methods_as_percent_of_their_mean": 28, "it_is": "above the bulk's in every method"}, "[1-100]": {"range_across_methods_as_percent_of_their_mean": 30, "it_is": "above the bulk's in every method"}}, "inside_the_film": {"about": "In r²SCAN. The shares of the conductance along [11-20] weigh each state by its projections on the atoms' spheres, which favour d orbitals.", "layers": 21, "spacings_of_the_top_layers_in_the_bulk_and_here_A": [[1.443, 1.47], [1.443, 1.415], [1.443, 1.453]], "percent_of_the_conductance_by_layer_from_the_top": [["Ta", 37.9], ["N", 1.2], ["Ta", 3.9], ["N", 0.2], ["Ta", 2.2], ["N", 0.2], ["Ta", 1.8], ["N", 0.1], ["Ta", 1.4], ["N", 0.2], ["Ta", 1.7], ["N", 0.2], ["Ta", 1.4], ["N", 0.1], ["Ta", 1.8], ["N", 0.2], ["Ta", 2.2], ["N", 0.2], ["Ta", 3.9], ["N", 1.2], ["Ta", 37.9]], "surface_states": {"about": "States with over three quarters of their weight within 5 Å of the outermost atoms. We haven't tested which of them are topological.", "percent_of_the_conductance": 87, "percent_of_the_atoms_that_lie_there": 38}}, "structure_in_r²SCAN": {"repeat_A": [[2.9372, 0.0, 0.0], [1.4686, 2.5437, 0.0]], "currents'_directions": {"[11-20]": [1.0, 0.0, 0.0], "[1-100]": [0.0, -1.0, 0.0]}, "atoms_A": [["Ta", 0.0, 0.0, 7.497], ["N", 2.937, 1.696, 8.967], ["Ta", 0.0, 0.0, 10.382], ["N", 2.937, 1.696, 11.835], ["Ta", 0.0, 0.0, 13.278], ["N", 2.937, 1.696, 14.725], ["Ta", 0.0, 0.0, 16.168], ["N", 2.937, 1.696, 17.614], ["Ta", 0.0, 0.0, 19.059], ["N", 2.937, 1.696, 20.505], ["Ta", 0.0, 0.0, 21.95], ["N", 2.937, 1.696, 23.395], ["Ta", 0.0, 0.0, 24.841], ["N", 2.937, 1.696, 26.286], ["Ta", 0.0, 0.0, 27.732], ["N", 2.937, 1.696, 29.175], ["Ta", 0.0, 0.0, 30.622], ["N", 2.937, 1.696, 32.065], ["Ta", 0.0, 0.0, 33.518], ["N", 2.937, 1.696, 34.933], ["Ta", 0.0, 0.0, 36.403]], "their_moments_muB": [0.21, 0.01, 0.0, 0.0, 0.0, 0.0, 0.0, 0.0, 0.0, 0.0, 0.0, 0.0, 0.0, 0.0, 0.0, 0.0, 0.0, 0.0, 0.0, 0.01, 0.21]}, "notes_on_the_results": {"doubts": ["It has moments in r²SCAN, unlike the bulk in these runs. r²SCAN tends to overestimate a metal's moments, so they may be too large or spurious.", "The methods differ by over half on the largest moment, which is part of their spread.", "In r²SCAN two starts ended in different states of the spins, and this is the lowest that we found."]}, "run_times": ["r²SCAN relaxation of a bulk crystal, in VASP, 4 runs (1 to 2 atoms): 11 to 44 s each on 16 vCPUs (AMD EPYC, Intel Xeon).", "r²SCAN bands of a bulk crystal, in VASP (2 atoms): 494 s on 16 vCPUs (AMD EPYC).", "PBEsol relaxation of a bulk crystal, in VASP, 4 runs (1 to 2 atoms): 5 to 15 s each on 16 vCPUs (AMD EPYC, Intel Xeon).", "PBEsol bands of a bulk crystal, in VASP (2 atoms): 133 s on 16 vCPUs (Intel Xeon).", "RPBE relaxation of a bulk crystal, in VASP, 4 runs (1 to 2 atoms): 8 to 30 s each on 16 vCPUs (AMD EPYC).", "RPBE bands of a bulk crystal, in VASP (2 atoms): 160 s on 16 vCPUs (AMD EPYC).", "PBEsol bands with spin–orbit coupling of a bulk crystal, in VASP (2 atoms): 772 s on 16 vCPUs (AMD EPYC).", "PBEsol relaxation of a film, in VASP, 2 runs (21 atoms): 573 to 2,628 s each on 16 vCPUs (AMD EPYC).", "r²SCAN relaxation of a film, in VASP, 2 runs (21 atoms): 1,529 to 2,628 s each on 16 vCPUs (AMD EPYC).", "r²SCAN single point of a film, in VASP, 3 runs (21 atoms): 1,279 to 2,231 s each on 16 vCPUs (AMD EPYC, Intel Xeon).", "r²SCAN bands of a film, in VASP, 2 runs (21 atoms): 4,802 to 5,836 s each on 16 vCPUs (AMD EPYC).", "r²SCAN single point of a bulk crystal, in VASP, 2 runs (1 to 2 atoms): 32 to 65 s each on 16 vCPUs (Intel Xeon).", "PBEsol bands of a film, in VASP, 2 runs (21 atoms): 4,613 to 6,937 s each on 16 vCPUs (AMD EPYC).", "PBEsol single point of a film, in VASP, 2 runs (21 atoms): 800 to 1,415 s each on 16 vCPUs (AMD EPYC, Intel Xeon).", "PBEsol single point of a bulk crystal, in VASP, 2 runs (1 to 2 atoms): 11 to 13 s each on 16 vCPUs (AMD EPYC).", "RPBE bands of a film, in VASP, 2 runs (21 atoms): 1,955 to 3,210 s each on 16 vCPUs (Intel Xeon).", "RPBE single point of a film, in VASP, 2 runs (21 atoms): 727 to 886 s each on 16 vCPUs (AMD EPYC, Intel Xeon).", "RPBE single point of a bulk crystal, in VASP, 2 runs (1 to 2 atoms): 8 to 24 s each on 16 vCPUs (AMD EPYC).", "PBEsol bands with spin–orbit coupling of a film, in VASP, 2 runs (21 atoms): 12,741 to 14,668 s each on 16 vCPUs (AMD EPYC, Intel Xeon).", "r²SCAN relaxation and then bands of a film, in VASP (21 atoms): 6,738 s on 16 vCPUs (Intel Xeon)."]}